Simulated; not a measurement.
{"formula": "MnPd12Au3", "space_group": "P4/mmm", "property": "relaxed structure and formation energy", "method": {"name": "r²SCAN", "program": "dft", "known_error": "On magnetic metals in our tests, it missed measured formation enthalpies by 0.08 eV per atom and volumes by 2% on average. Its competing phases and elements may have used any of our builds. Put on one zero, their energies agreed within 0.13 meV per atom in nine of ten, but about one magnetic run in fifty ended in another state."}, "notes": ["A learned potential took the relaxation's first steps, and DFT finished it. No distortion of lower symmetry was looked for, except any that an order of spins or orbitals brings, so the crystal may be unstable against one.", "The values with spin–orbit coupling rest on a further run, with no atom moved and the spins started along c. All the others leave it out.", "The hull is built from a list of measured and predicted phases of these elements, in the same method. Most of those were relaxed by a learned potential and then loosely by DFT, which in a few left the potential's cell as it was.", "In our tests the cohesive energies of 22 transition metals missed by 0.4 eV per atom on average, and a compound carries its elements' errors in proportion.", "The states at the Fermi level are averaged over about 0.1 eV.", "A label such as Pd1 counts that element's sites, in the structure's order.", "The formation energy is relative to antiferromagnetic δ-Mn (lower in r²SCAN than its usual form), fcc Pd (ferromagnetic in r²SCAN, unlike the real metal; the moments lower that metal by about 10 meV per Pd atom) and fcc Au.", "Our list of phases has no other structure of this formula, so none was compared.", "r²SCAN can give a metal moments that are too large, or that the real one lacks, and can choose the wrong order."], "structure": {"cell": {"a": 3.944, "c": 15.823}, "sites": [["Mn", "1a", 0, 0, 0], ["Pd", "1c", 0.5, 0.5, 0], ["Pd", "1d", 0.5, 0.5, 0.5], ["Pd", "2h", 0.5, 0.5, 0.2469], ["Pd", "4i", 0, 0.5, 0.1204], ["Pd", "4i", 0, 0.5, 0.3739], ["Au", "1b", 0, 0, 0.5], ["Au", "2g", 0, 0, 0.2477]], "relaxed_in": "r²SCAN", "before_relaxation": {"source": "a calculated one from the Alexandria database", "space_group": "P4/mmm", "cell": {"a": 3.979, "c": 15.952}, "sites": [["Mn", "1a", 0, 0, 0], ["Pd", "1c", 0.5, 0.5, 0], ["Pd", "1d", 0.5, 0.5, 0.5], ["Pd", "2h", 0.5, 0.5, 0.2464], ["Pd", "4i", 0, 0.5, 0.1195], ["Pd", "4i", 0, 0.5, 0.3735], ["Au", "1b", 0, 0, 0.5], ["Au", "2g", 0, 0, 0.247]]}}, "values": {"formation_energy_eV_per_atom": -0.14, "energy_above_hull_meV_per_atom": 1, "cohesive_energy_eV_per_atom": 4.06, "band_gap_eV": 0.0, "states_at_fermi_level_per_eV_per_atom": 0.92, "unenhanced_sommerfeld_coefficient_mJ_per_K2_per_mol_of_atoms": 2.16, "density_g_per_cm3": 12.97, "volume_Å3_per_atom": 15.38, "magnetic_order": "ferromagnetic", "kind_of_order_is_decided_in_this_method": true, "net_moment_μB_per_formula_unit": 7.2, "formation_energy_with_spin_orbit_eV_per_atom": -0.145, "band_gap_with_spin_orbit_eV": 0.0, "states_at_fermi_level_with_spin_orbit_per_eV_per_atom": 0.97, "dimensions_of_bonding": 3, "is_polar": false, "nearest_neighbours_Å": {"Mn–Pd": 2.74, "Pd–Pd": 2.74, "Pd–Au": 2.79}, "neighbours": {"Mn": "12 Pd (8 at 2.74 and 4 at 2.79 Å) [cuboctahedron]", "Pd1": "8 Pd at 2.74 Å and 4 Mn at 2.79 Å [cuboctahedron]", "Pd2, Pd3 and Pd5": "4 Au at 2.79 to 2.81 Å and 8 Pd at 2.79 to 2.81 Å [cuboctahedron]", "Pd4": "2 Mn at 2.74 Å, 8 Pd (2 at 2.74, 4 at 2.79 and 2 at 2.81 Å) and 2 Au at 2.82 Å [cuboctahedron]", "Au1 and Au2": "12 Pd at 2.79 to 2.82 Å [cuboctahedron]"}, "shortest_distances_of_other_pairs_Å": {"Mn–Au": 3.92, "Mn–Mn": 3.94, "Au–Au": 3.94}, "lowest_mixture_of_other_formulas": [{"formula": "MnPd15Au4", "space_group": "P4/mmm", "share_of_atoms": 0.625, "formation_energy_eV_per_atom": -0.125, "structure_is_from": "Alexandria"}, {"formula": "MnPd9Au2", "space_group": "P4/mmm", "share_of_atoms": 0.375, "formation_energy_eV_per_atom": -0.168, "structure_is_from": "Alexandria"}], "energy_above_that_mixture_meV_per_atom": 1}, "notes_on_the_results": {"notes": ["The relaxed crystal is itself among the listed phases, one from Alexandria."]}, "run_times": {"relaxation_and_ground_state": ["The learned potential PET-OMat, first guess at the structure, which DFT may not use (16 atoms): 13 s on 4 vCPUs (AMD EPYC).", "r²SCAN single point, 2 runs (16 atoms, spin-polarised): 26 s (32 k-points) and 58 s (196 k-points, light settings) on 4 vCPUs (Intel Xeon).", "r²SCAN single point, 13 runs (spin-polarised): from 12 s (16 atoms, 256 k-points, light settings) to 82 s (64 atoms, 49 k-points, light settings) on 16 vCPUs, summing to 8.1 min.", "r²SCAN relaxation, 4 runs (spin-polarised): from 22 s (16 atoms, 196 k-points, 5 steps) to 3.1 min (32 atoms, 576 k-points, 4 steps) on 16 vCPUs, summing to 6.3 min.", "r²SCAN single point with band energies (16 atoms, 1,152 k-points, bands at 111 k-points, spin-polarised): 61 s on 16 vCPUs (AMD EPYC).", "r²SCAN single point with density of states (16 atoms, 98 k-points, 784-point k-mesh for the density of states, spin-polarised): 19 s on 16 vCPUs (AMD EPYC).", "r²SCAN+SOC single point with density of states (16 atoms, 98 k-points, 784-point k-mesh for the density of states): 53 s on 16 vCPUs (AMD EPYC).", "Together these used 4.6 vCPU-hours."]}}